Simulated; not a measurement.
{"formula": "MoO2F2", "space_group": "Pmc2_1", "property": "infrared spectrum", "method": {"name": "r²SCAN+rVV10, from the harmonic vibrations at Γ and the Born charges, with the response to a field in r²SCAN", "program": "dft", "known_error": "In our tests of r²SCAN on 200 measured infrared and Raman lines of 41 crystals, half of the frequencies were within 1.6% and nine in ten within 7%, soft ones worst, but no intensity was compared with a measurement."}, "notes": ["By symmetry, the optical modes are 6A2, seen in Raman spectra alone; and 8A1 + 5B1 + 8B2, seen in both Raman and infrared spectra.", "Only a few kinds of bond are examined in naming a mode's motion, so it may also stretch others.", "The lines are at their harmonic, transverse frequencies, and a negative one is imaginary. Stability away from Γ wasn't calculated. Intensities are areas, averaged over directions and for a mole of the formula as it's written. A relative one has the largest as 100, and is null where symmetry forbids the line. Brackets give the direction of the field that is absorbed. Only the main shares of the kinetic energy are given.", "The remaining notes are on the crystal's structure and ground state.", "In a wide-gap oxide of Ti, V, Nb, Ta, Mo or W, the gap in r²SCAN+rVV10 is typically 0 to 15% below the measured edge of absorption, by our tests."], "caution": "Some of these results are doubtful; see the notes after them.", "values": {"infrared_active_lines": 21, "strongest_line_cm-1": 863, "its_intensity_km_per_mol": 1348, "total_intensity_km_per_mol": 3727, "highest_polar_longitudinal_frequency_cm-1": 1030, "lines": [{"frequency_cm-1": -20, "symmetry": "A2", "relative_intensity": null, "raman_active": true, "kinetic_energy": "F 67%, O 30%"}, {"frequency_cm-1": 77, "symmetry": "A1 (∥ c)", "relative_intensity": 0, "raman_active": true, "kinetic_energy": "Mo 51%, F 38%"}, {"frequency_cm-1": 89, "symmetry": "A2", "relative_intensity": null, "raman_active": true, "kinetic_energy": "Mo 58%, F 26%, O 16%"}, {"frequency_cm-1": 176, "symmetry": "B2 (∥ b)", "relative_intensity": 0, "raman_active": true, "kinetic_energy": "F 76%, O 18%"}, {"frequency_cm-1": 184, "symmetry": "A1 (∥ c)", "relative_intensity": 0, "raman_active": true, "kinetic_energy": "O 48%, F 45%"}, {"frequency_cm-1": 198, "symmetry": "B1 (∥ a)", "relative_intensity": 0, "raman_active": true, "kinetic_energy": "F 98%"}, {"frequency_cm-1": 200, "symmetry": "A2", "relative_intensity": null, "raman_active": true, "kinetic_energy": "F 99%"}, {"frequency_cm-1": 202, "symmetry": "B2 (∥ b)", "relative_intensity": 0, "raman_active": true, "kinetic_energy": "F 37%, O 35%, Mo 28%"}, {"frequency_cm-1": 206, "symmetry": "B1 (∥ a)", "relative_intensity": 0, "raman_active": true, "kinetic_energy": "F 99%"}, {"frequency_cm-1": 233, "symmetry": "B2 (∥ b)", "relative_intensity": 1, "raman_active": true, "kinetic_energy": "F 49%, O 31%, Mo 21%"}, {"frequency_cm-1": 247, "symmetry": "A1 (∥ c)", "relative_intensity": 1, "raman_active": true, "kinetic_energy": "F 69%, Mo 25%"}, {"frequency_cm-1": 281, "symmetry": "B1 (∥ a)", "relative_intensity": 0, "raman_active": true, "kinetic_energy": "O 98%"}, {"frequency_cm-1": 285, "symmetry": "A1 (∥ c)", "relative_intensity": 7, "raman_active": true, "kinetic_energy": "O 52%, F 26%, Mo 22%"}, {"frequency_cm-1": 321, "symmetry": "B2 (∥ b)", "relative_intensity": 7, "raman_active": true, "kinetic_energy": "O 57%, Mo 28%"}, {"frequency_cm-1": 327, "symmetry": "A2", "relative_intensity": null, "raman_active": true, "kinetic_energy": "O 82%"}, {"frequency_cm-1": 354, "symmetry": "A1 (∥ c)", "relative_intensity": 6, "raman_active": true, "kinetic_energy": "O 85%"}, {"frequency_cm-1": 374, "symmetry": "B2 (∥ b)", "relative_intensity": 3, "raman_active": true, "kinetic_energy": "O 62%, Mo 31%"}, {"frequency_cm-1": 377, "symmetry": "B1 (∥ a)", "relative_intensity": 1, "raman_active": true, "kinetic_energy": "O 80%"}, {"frequency_cm-1": 378, "symmetry": "A2", "relative_intensity": null, "raman_active": true, "kinetic_energy": "O 71%, F 27%"}, {"frequency_cm-1": 673, "symmetry": "B2 (∥ b)", "relative_intensity": 5, "raman_active": true, "kinetic_energy": "F 92%"}, {"frequency_cm-1": 674, "symmetry": "A1 (∥ c)", "relative_intensity": 4, "raman_active": true, "kinetic_energy": "F 96%"}, {"frequency_cm-1": 694, "symmetry": "A2", "relative_intensity": null, "raman_active": true, "kinetic_energy": "F 73%, Mo 27%"}, {"frequency_cm-1": 705, "symmetry": "B1 (∥ a)", "relative_intensity": 23, "raman_active": true, "kinetic_energy": "F 71%, Mo 28%"}, {"frequency_cm-1": 799, "symmetry": "A1 (∥ c)", "relative_intensity": 91, "raman_active": true, "kinetic_energy": "O 87%", "motion": "stretches Mo–O"}, {"frequency_cm-1": 863, "symmetry": "B2 (∥ b)", "relative_intensity": 100, "raman_active": true, "kinetic_energy": "O 88%", "motion": "stretches Mo–O"}, {"frequency_cm-1": 893, "symmetry": "A1 (∥ c)", "relative_intensity": 26, "raman_active": true, "kinetic_energy": "O 91%", "motion": "stretches Mo–O"}, {"frequency_cm-1": 1030, "symmetry": "B2 (∥ b)", "relative_intensity": 0, "raman_active": true, "kinetic_energy": "O 90%", "motion": "stretches Mo–O"}]}, "structure": {"cell": {"a": 6.38, "b": 3.944, "c": 7.793}, "sites": [["Mo", "2a", 0, 0.0614, 0], ["O", "2a", 0, 0.0063, 0.219], ["O", "2a", 0, 0.4935, 0.9765], ["F", "4c", 0.278, 0.0289, 0.4558]], "relaxed_in": "r²SCAN+rVV10", "starting_structure": "a calculated one from the Alexandria database"}, "ground_state": {"method": "r²SCAN+rVV10", "program": "dft", "energy_above_hull_meV_per_atom": 61, "magnetic_order": "none"}, "notes_on_the_results": {"notes": ["The second strongest line, at 799 cm⁻¹, is 91% as strong as the strongest, so a small error could make them change places.", "The Born charges, as means over directions and each element's atoms, are 5.39 for Mo, −1.84 for O and −0.85 for F. A line's dipole needn't follow from the mean Born charges, since their principal values run from 3.40 to 6.96 for Mo, from −4.59 to −0.36 for O and from −1.49 to −0.51 for F.", "The lowest vibration at Γ, at 20i cm⁻¹, is too near zero to tell whether the crystal would distort.", "The remaining notes are on the crystal's structure and ground state.", "The crystal lies 61 meV per atom above another structure of this formula, one from Alexandria in space group Cmcm."]}, "run_times": {"this_property": ["r²SCAN+rVV10 finite-difference Γ-point phonons with their ground state (10 atoms, 54 k-points): 50 s on 16 vCPUs (Intel Xeon).", "r²SCAN DFPT permittivity and Born charges with their ground state (10 atoms, 54 k-points, further k-points of its own for the field's response): 13 s on 16 vCPUs (AMD EPYC).", "Together these used 17 vCPU-minutes."]}}